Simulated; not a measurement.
{"film": "amorphous In–Ga–Zn oxide (In:Ga:Zn = 1:3:6)", "defect": "two H in an oxygen vacancy", "method": "Plane-wave PAW DFT in VASP 6.6.1, with the potentials In_d, Ga_d_GW, Zn, O and H, at 450 eV, in a periodic amorphous cell of about 72 metal atoms, made self-consistent at the one k-point (¼, ¼, ¼). Each run begins with a rough one in PBEsol, which in a charged cell gives a BRMIX warning, as it starts from neutral atoms. Every run is a single point at a structure that r²SCAN relaxed in our DFT code, in a cell that a learned potential had quenched. A defect's structure is a minimum from a search about one site. It needn't be the lowest there, nor its charge the stable one. The cell has one defect for about 100 O, and a uniform background cancels any charge. Its O are matched to the perfect film's by the least movement, which also names any vacant site, and a distance from the defect is from the nearest of that site and its H. r²SCAN and LAK are meta-GGAs, and HSE06 is a screened hybrid. A quadrupole coupling, as NMR sees it, is C_Q = eQV_zz/h, where V_zz is the largest principal value in size of the electric field gradient at the nucleus, with the atoms at rest and no spin. η is that tensor's asymmetry, from 0 to 1, and near 1 the sign of C_Q means little. Q is 2.85783 for ²H, −25.58 for ¹⁷O, 772 for ¹¹⁵In, 107 for ⁷¹Ga and 122 for ⁶⁷Zn, in mb (Pyykkö, Mol. Phys. 116, 1328, 2018), the last good to 8%. The cores are frozen, so their polarisation is left out. The atoms described are any H, any hydroxyl's O, the nearest metal to any H on metal and, where electrons are trapped, the nearby metal or pair of metals whose spheres gain most s electrons in r²SCAN. Beside an H, those must also match the metals that hold the electrons in our DFT code. If that leaves no O or no metal, the most changed one is added, which is that within 4 Å whose 1s level the defect moves most, up or down. In, Ga and Zn count as bonded to O within 2.65, 2.35 and 2.5 Å, and to H within 2.45, 2.2 and 2.25, and H to O within 1.3.", "film's_making": "The film is modelled by 8 cubic, periodic and stoichiometric cells of 154 atoms, with no surface and no hydrogen of their own. A learned potential cooled each from a melt, at 10 K/ps from 1,900 to 700 K, at no pressure. r²SCAN relaxed the cells to zero pressure, though a cube keeps a shear stress of about 1 GPa, and aged them: it put a vacancy (neutral, and +2) or a proton at each O, or a hydride beside each metal atom, relaxed, undid that and relaxed again, and kept any form that was over 0.04 eV lower with no O–O or metal–metal bond. A wider search can still find lower ones. A sputtered or ALD film isn't made so, and its structure may differ.", "known_errors": "Against PySCF's r²SCAN with all electrons in 11 small molecules, the gradients at In, Ga and Zn were on average 10 to 12% too small with the usual potentials, and 2 to 4% with semicore ones, which free the next s and p shells. With either they were about 4% too small at O, and 3% too large at H. In four cells of amorphous InGaZnO₄, semicore potentials raised In's by 10%, Ga's by 9% and Zn's by 4%. No value here is corrected for that. In five defects' cells with the usual potentials, a cutoff of 600 eV or four k-points moved an element's in r²SCAN by under 1% on average. No larger cell was tried, and no second code has repeated a film.", "lab_check": "Against seven measured couplings of Zn, Ga and O in crystalline oxides and hydroxides, r²SCAN's median miss was 20%, which misses our bar of 15%, LAK's 20% and HSE06's 18%. r²SCAN's were 20 to 26% too small at three Ga, 43% at the one Zn, and up to 17% too large at three O. With semicore potentials, which we tried afterwards, its median miss was 18%. We found none at In or H, or in a film.", "series": "Quadrupole couplings: pairs of H in oxygen vacancies in amorphous In–Ga–Zn oxide (In:Ga:Zn = 1:3:6)", "cell": {"name": "cell 6, site 96", "atoms_with_no_defect": "In7 Ga21 Zn42 O84", "side_Å": 12.43, "film's_density_g/cm³": 5.44}, "charge": "+2", "hydrogen_is": "one H on metal and a hydroxyl", "metals_about_the_vacant_site_in_the_perfect_film": "In3Zn", "atoms_within_4_Å_of_the_defect_or_described_below,_by_their_numbers_in_this_cell,_xyz_in_Å": "the vacant site: -0.42 -0.25 -0.48; H 153: 0.00 0.00 0.00; H 154: 0.27 -0.84 -2.63; O 101: 0.78 0.00 -2.72; O 79: -1.08 -2.04 -2.84; In 6: 0.62 -1.34 1.19; In 4: 1.60 0.89 -1.00; Zn 60: -2.88 0.12 -0.34; O 100: 2.45 -0.52 0.42; In 1: -1.00 1.34 -3.24; O 145: -2.02 1.46 0.91; Zn 55: -0.19 -2.66 -4.52; Zn 66: 1.42 0.05 -4.89; O 109: 1.74 -1.91 -4.64; O 91: -0.51 0.28 -4.97; O 126: -1.10 -2.54 0.94; O 93: -0.09 2.40 -1.65; Zn 48: 3.00 -1.87 -3.25; O 103: -3.02 -1.78 -0.91; Ga 18: -2.80 -1.35 -2.73; In 0: -1.33 -3.21 -1.01; O 106: -2.76 0.55 -2.42; Zn 30: -1.16 2.93 -0.05; In 5: -1.29 0.78 2.79; O 134: 0.15 -0.71 3.14; O 121: 0.62 1.85 2.71; O 77: 0.76 -3.76 -1.07; O 94: 2.40 2.38 0.53; O 119: 3.81 -0.65 -2.04; Zn 28: 3.46 0.89 1.41; O 146: 1.36 -3.33 1.75", "nuclei": [{"nucleus": "²H of atom 153", "is": "an H on metal", "neighbours_(and_how_many_O_each_metal_has)": "In at 1.90 Å (4 O), In at 2.09 Å (5 O); nearest O at 2.54 and 2.65 Å", "C_Q_MHz": {"r²SCAN": 0.033, "LAK": 0.035, "HSE06": 0.034}, "η": {"r²SCAN": 0.69, "LAK": 0.69, "HSE06": 0.68}}, {"nucleus": "²H of atom 154", "is": "a hydroxyl's H", "neighbours_(and_how_many_O_each_metal_has)": "nearest O at 0.990 and 1.81 Å; its O has In at 2.10 Å (5 O), Zn at 2.26 Å (5 O), In at 2.28 Å (5 O)", "C_Q_MHz": {"r²SCAN": 0.223, "LAK": 0.221, "HSE06": 0.224}, "η": {"r²SCAN": 0.02, "LAK": 0.02, "HSE06": 0.02}}, {"nucleus": "¹⁷O of atom 101", "is": "a hydroxyl's O", "neighbours_(and_how_many_O_each_metal_has)": "In at 2.10 Å (5 O), Zn at 2.26 Å (5 O), In at 2.28 Å (5 O); H at 0.990 Å", "from_the_defect_Å": 0.99, "in_the_perfect_film": "In at 2.08 Å (6 O), Zn at 2.09 Å (5 O), Zn at 2.09 Å (4 O), In at 2.14 Å (6 O)", "moved_from_there_Å": 0.64, "in_the_perfect_film_in_r²SCAN": {"C_Q_MHz": 3.38, "η": 0.51}, "C_Q_MHz": {"r²SCAN": -5.22, "LAK": -5.5, "HSE06": -5.23}, "η": {"r²SCAN": 0.39, "LAK": 0.35, "HSE06": 0.41}}, {"nucleus": "¹¹⁵In of atom 6", "is": "the nearest metal to an H on metal", "neighbours": "O at 2.10, 2.11, 2.15 and 2.19 Å; H at 1.90 Å; nearest metal Zn at 3.22 Å", "from_the_defect_Å": 1.9, "in_the_perfect_film": "O at 2.12, 2.12, 2.12, 2.16 and 2.23 Å; nearest metal Ga at 3.24 Å", "moved_from_there_Å": 0.18, "in_the_perfect_film_in_r²SCAN": {"C_Q_MHz": 190, "η": 0.28}, "C_Q_MHz": {"r²SCAN": -160, "LAK": -158, "HSE06": -172}, "η": {"r²SCAN": 0.91, "LAK": 0.92, "HSE06": 0.85}}], "other_atoms_within_4_Å": {"columns": "the atom (and its neighbours), its distance from the defect in Å, C_Q in MHz in the perfect film in r²SCAN, the same here in r²SCAN, LAK and HSE06, and η here in r²SCAN", "rows": ["O 79 (InGaZn, was In2GaZn) 1.81 2.53 3.52 3.32 3.70 0.37", "In 4 (5 O and 1 H, was 6 O) 2.09 -125 212 209 222 0.17", "Zn 60 (4 O, was 5 O) 2.49 28.2 21.5 21.9 22.1 0.76", "O 100 (In2Zn2) 2.54 3.18 -2.51 -2.36 -2.63 0.85", "In 1 (5 O, was 6 O) 2.59 187 256 254 271 0.88", "O 145 (InZn3) 2.65 -2.87 -2.40 -2.31 -2.53 0.83", "Zn 55 (4 O) 2.66 -8.9 -13.5 -13.6 -13.9 0.46", "Zn 66 (5 O) 2.69 15.6 17.3 17.7 17.5 0.46", "O 109 (Zn4) 2.71 2.56 2.42 2.41 2.38 0.58", "O 91 (InGaZn) 2.71 4.50 3.41 3.10 3.64 0.40", "O 126 (In2Zn2) 2.78 2.65 3.12 2.96 3.25 0.17", "O 93 (In2Zn2) 2.92 -1.68 -2.64 -2.55 -2.79 0.26", "Zn 48 (3 O, was 4 O) 2.99 47.2 52.6 53.5 53.2 0.40", "O 103 (InGaZn2) 3.05 1.44 2.03 2.04 1.99 0.52", "Ga 18 (4 O, was 5 O) 3.11 -22.4 -19.4 -19.4 -20.3 0.73", "In 0 (5 O) 3.14 150 -188 -187 -198 0.65", "O 106 (InGaZn2) 3.15 -2.42 -1.41 -1.21 -1.61 0.76", "Zn 30 (4 O) 3.15 24.2 17.9 18.3 18.3 0.43", "In 5 (5 O) 3.17 -150 -131 -130 -140 0.07", "O 134 (In2Zn2) 3.23 -2.77 -2.43 -2.37 -2.50 0.87", "O 121 (InGaZn) 3.33 4.77 5.06 4.71 5.24 0.67", "O 77 (InGaZn) 3.35 4.78 4.36 4.00 4.59 0.85", "O 94 (InGa2Zn) 3.42 -1.69 -1.68 -1.59 -1.81 0.85", "O 119 (GaZn2) 3.59 5.01 5.57 5.37 5.66 0.24", "Zn 28 (4 O) 3.84 20.2 20.5 20.8 21.0 0.76", "O 146 (InGa2Zn) 4.00 -1.62 -1.30 -1.22 -1.34 0.60"]}, "run_times": ["r²SCAN ground state, with core levels and field gradients, in VASP, 2 runs (154 to 155 atoms): 434 to 578 s each on 16 vCPUs (AMD EPYC, Intel Xeon).", "LAK ground state, with core levels and field gradients, in VASP (155 atoms): 605 s on 16 vCPUs (AMD EPYC).", "HSE06 ground state, with core levels and field gradients, in VASP (155 atoms): 2,857 s on 16 vCPUs (Intel Xeon)."]}